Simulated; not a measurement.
{"material": "amorphous Ti₀.₇Ga₀.₃O₁.₈₅ on Si", "family": "amorphous insulators on silicon, germanium and other cubic channels", "design": {"channel": "Si", "host": "Ti", "guest": "Ga", "share": 0.3, "nitrogen": 0}, "what": "one periodic stack of amorphous Ti₀.₇Ga₀.₃O₁.₈₅ and Si(001), with two interfaces", "formula": "Ga12Ti28O90Si88", "method": "A stack is periodic, with two abrupt interfaces on Si(001), and has no native oxide, interlayer, hydrogen or fixed charge. The insulator has just enough extra anions to take the electrons of the faces' cut bonds. The insulator was melted and quenched between the faces by the learned potential PET-MAD, with every mass set to 25 u, under restraints that keep the channel whole, its back bonds free of anions, the anions apart and the film unpolarised. Then r²SCAN relaxed it for up to about eight steps at one k-point, with the channel's inner planes held, and lined up the two sides by the potentials at their atoms. The insulator's edges are medians over 6 cells of the glass alone, which PET-MAD quenched and r²SCAN relaxed. They are from PBE0 with 1/ε∞ of exact exchange, in one snapshot of PET-MAD's zero-point and 300 K vibrations. The channel's edges are HSE06's at r²SCAN's lattice, with the valence edge raised as spin–orbit coupling raises r²SCAN's. The code is our DFT code, but for the channel's lattice and spin–orbit shift and the glass's ε∞, which are VASP's.", "check_against_measurements": {"summary": "This method failed its check, against internal photoemission from one group on 12 channels and photoemission from seven groups on silicon. Between channels, a change in the insulator's conduction edge over the channel's valence edge was 0.68 eV off (root mean square), where 0.5 was allowed and predicting no change gives 0.70. A change of insulator was 0.69 eV off for electrons, against 0.64, and 0.87 for holes, against 0.92. Without silica, both were about twice as far off as predicting no change. Against internal photoemission, the conduction edges of insulators other than silica lay 0.5 eV too low on silicon, on average, and 0.5 eV too high on germanium. Barriers for holes were 0.7 eV too high on average, and Al₂O₃'s and HfO₂'s on silicon 0.9 to 2.3 eV too high. Nine of the alloy channels weren't compared, SiGe among them. The channel's gap, which the barrier for electrons subtracts, is unchecked, as are the density, the permittivity and the bonds.", "properties": {}}, "caveats": ["The potential feels no long-range field, and it sets where the ions near the interface end up, and so the interface's dipole. Melting eight pairs again in r²SCAN moved their mean barriers by up to 0.7 eV, and the standard errors leave that out.", "A stack has a gap if r²SCAN gives it over 0.3 eV at its one k-point. The others are averaged in, and the mean is unsound if they are the majority.", "By our own rule, a cell is partly crystallised if its cations' strongest Bragg peak is over half a perfect crystal's. Glassy ones have 0.15 to 0.4 of it, and some lie between.", "The hybrid's gaps of these glasses can miss those of real films by about 2 eV either way. Silica's is 9.9 eV against a measured 8.9 (Afanas'ev and Stesmans, 2000)."], "against_photoemission": "This very pair wasn't compared. In the check's TiO₂ on Si, the barrier for holes is 1.13 eV above one group's measured value. This design may miss by another amount.", "this_stack": {"electron_barrier_ev": 0.411, "hole_barrier_ev": 3.493, "r2scan_gap_at_one_k_point_ev": 0.539}, "mean_of_all_stacks": {"electron_barrier_ev": 0.224, "hole_barrier_ev": 3.679, "percent_with_a_gap": 50.0}, "partly_crystallised": false, "strongest_bragg_peak_of_the_cations": 0.21, "mean_atom_of_the_channel_faces": {"bonds_to_insulator_anions": 2.0, "bonds_to_insulator_cations": 0.0, "bonds_along_the_face": 0.0, "share_with_under_four_bonds": 0.062}, "largest_force_left_ev_angstrom": 0.114, "quench_ps": 14.1, "structure_from_learned_potential": {"lattice_angstrom": [[10.88, 0.0, 0.0], [0.0, 10.88, 0.0], [0.0, 0.0, 31.05]], "sites_fractional": [["Si", 0.0151, 0.018, 0.4323], ["Si", 0.231, 0.2151, 0.4389], ["Si", 0.0216, 0.514, 0.4383], ["Si", 0.2239, 0.7263, 0.4424], ["Si", 0.5855, 0.0183, 0.4583], ["Si", 0.7466, 0.2513, 0.4405], ["Si", 0.5271, 0.5071, 0.4374], ["Si", 0.7314, 0.7149, 0.4347], ["Si", 0.1327, 0.3712, 0.3964], ["Si", 0.3697, 0.1277, 0.3901], ["Si", 0.1257, 0.868, 0.3943], ["Si", 0.3739, 0.6214, 0.3991], ["Si", 0.6348, 0.3746, 0.3917], ["Si", 0.8725, 0.1324, 0.393], ["Si", 0.6244, 0.8791, 0.3986], ["Si", 0.8795, 0.6169, 0.3924], ["Si", 0.0025, 0.2537, 0.3507], ["Si", 0.2497, 0.9949, 0.3502], ["Si", 0.999, 0.7494, 0.35], ["Si", 0.2534, 0.4997, 0.352], ["Si", 0.5017, 0.2509, 0.3503], ["Si", 0.7491, 0.9993, 0.3514], ["Si", 0.4963, 0.7522, 0.3537], ["Si", 0.7528, 0.4999, 0.3482], ["Si", 0.125, 0.125, 0.3066], ["Si", 0.375, 0.375, 0.3066], ["Si", 0.125, 0.625, 0.3066], ["Si", 0.375, 0.875, 0.3066], ["Si", 0.625, 0.125, 0.3066], ["Si", 0.875, 0.375, 0.3066], ["Si", 0.625, 0.625, 0.3066], ["Si", 0.875, 0.875, 0.3066], ["Si", 0.0, 0.0, 0.2628], ["Si", 0.25, 0.25, 0.2628], ["Si", 0.0, 0.5, 0.2628], ["Si", 0.25, 0.75, 0.2628], ["Si", 0.5, 0.0, 0.2628], ["Si", 0.75, 0.25, 0.2628], ["Si", 0.5, 0.5, 0.2628], ["Si", 0.75, 0.75, 0.2628], ["Si", 0.125, 0.375, 0.219], ["Si", 0.375, 0.125, 0.219], ["Si", 0.125, 0.875, 0.219], ["Si", 0.375, 0.625, 0.219], ["Si", 0.625, 0.375, 0.219], ["Si", 0.875, 0.125, 0.219], ["Si", 0.625, 0.875, 0.219], ["Si", 0.875, 0.625, 0.219], ["Si", 0.0, 0.25, 0.1752], ["Si", 0.25, 0.0, 0.1752], ["Si", 0.0, 0.75, 0.1752], ["Si", 0.25, 0.5, 0.1752], ["Si", 0.5, 0.25, 0.1752], ["Si", 0.75, 0.0, 0.1752], ["Si", 0.5, 0.75, 0.1752], ["Si", 0.75, 0.5, 0.1752], ["Si", 0.125, 0.125, 0.1314], ["Si", 0.375, 0.375, 0.1314], ["Si", 0.125, 0.625, 0.1314], ["Si", 0.375, 0.875, 0.1314], ["Si", 0.625, 0.125, 0.1314], ["Si", 0.875, 0.375, 0.1314], ["Si", 0.625, 0.625, 0.1314], ["Si", 0.875, 0.875, 0.1314], ["Si", 0.9969, 0.0036, 0.0879], ["Si", 0.2467, 0.2544, 0.0886], ["Si", 0.9999, 0.5013, 0.0867], ["Si", 0.2492, 0.751, 0.0862], ["Si", 0.4973, 0.0026, 0.0863], ["Si", 0.7465, 0.2518, 0.0865], ["Si", 0.4947, 0.5032, 0.0877], ["Si", 0.7486, 0.752, 0.0868], ["Si", 0.1277, 0.3796, 0.0429], ["Si", 0.3697, 0.1324, 0.0446], ["Si", 0.122, 0.8789, 0.0445], ["Si", 0.3701, 0.6241, 0.0412], ["Si", 0.6145, 0.3746, 0.0441], ["Si", 0.8728, 0.1284, 0.0427], ["Si", 0.6205, 0.8767, 0.0421], ["Si", 0.8784, 0.6284, 0.0429], ["Si", 0.024, 0.2321, 0.0011], ["Si", 0.2265, 0.0253, 0.0023], ["Si", 0.9797, 0.7797, 0.9989], ["Si", 0.2597, 0.4881, 0.994], ["Si", 0.4644, 0.2775, 0.9987], ["Si", 0.7662, 0.9828, 0.9999], ["Si", 0.5221, 0.7236, 0.9993], ["Si", 0.7282, 0.5176, 0.0047], ["O", 0.4565, 0.519, 0.56], ["Ga", 0.5727, 0.8825, 0.8391], ["Ti", 0.2549, 0.6233, 0.7581], ["O", 0.1778, 0.9738, 0.8593], ["O", 0.6873, 0.3082, 0.7939], ["O", 0.9065, 0.6613, 0.7941], ["O", 0.8566, 0.8763, 0.5607], ["O", 0.0369, 0.7547, 0.9528], ["O", 0.1192, 0.6206, 0.4534], ["O", 0.638, 0.1574, 0.8722], ["O", 0.7817, 0.2556, 0.7027], ["O", 0.545, 0.714, 0.8484], ["O", 0.7763, 0.4538, 0.9607], ["O", 0.6821, 0.9711, 0.4946], ["O", 0.6488, 0.6477, 0.7598], ["O", 0.2505, 0.8004, 0.7842], ["O", 0.3643, 0.3819, 0.9824], ["O", 0.8021, 0.75, 0.4792], ["Ga", 0.6277, 0.6028, 0.8158], ["O", 0.4987, 0.4289, 0.4804], ["Ti", 0.8655, 0.3576, 0.5174], ["O", 0.9058, 0.4012, 0.5754], ["O", 0.812, 0.4393, 0.6535], ["O", 0.9097, 0.0656, 0.8865], ["Ti", 0.9642, 0.2071, 0.5906], ["O", 0.6246, 0.6176, 0.4486], ["Ga", 0.8141, 0.255, 0.7623], ["Ti", 0.8185, 0.0733, 0.6672], ["Ga", 0.4933, 0.2029, 0.9005], ["O", 0.4727, 0.6411, 0.6491], ["O", 0.953, 0.9642, 0.4757], ["O", 0.6263, 0.156, 0.4455], ["Ti", 0.3767, 0.4595, 0.8435], ["Ti", 0.7661, 0.4838, 0.5948], ["Ga", 0.9795, 0.074, 0.835], ["O", 0.991, 0.7496, 0.6345], ["O", 0.7746, 0.87, 0.7523], ["Ti", 0.8271, 0.8961, 0.505], ["O", 0.197, 0.5454, 0.9519], ["O", 0.1746, 0.4685, 0.7554], ["O", 0.9193, 0.2039, 0.5336], ["Ti", 0.5992, 0.9141, 0.7286], ["O", 0.1319, 0.2084, 0.7487], ["O", 0.5353, 0.2316, 0.663], ["O", 0.8138, 0.1819, 0.6221], ["Ti", 0.9321, 0.3733, 0.6894], ["O", 0.7607, 0.6493, 0.6079], ["O", 0.7144, 0.4366, 0.5337], ["Ti", 0.75, 0.0448, 0.8957], ["O", 0.4448, 0.9011, 0.879], ["O", 0.3193, 0.7346, 0.5795], ["O", 0.0102, 0.9314, 0.8012], ["O", 0.9703, 0.5385, 0.9041], ["Ti", 0.8019, 0.7506, 0.6517], ["O", 0.2787, 0.4707, 0.6264], ["Ga", 0.4936, 0.43, 0.7491], ["O", 0.5158, 0.2065, 0.9573], ["O", 0.6306, 0.6233, 0.9907], ["Ti", 0.8927, 0.4008, 0.9244], ["O", 0.395, 0.5526, 0.8929], ["Ti", 0.2559, 0.1501, 0.8331], ["Ti", 0.5387, 0.3998, 0.5377], ["Ga", 0.901, 0.9745, 0.7582], ["O", 0.4803, 0.2412, 0.5461], ["O", 0.122, 0.1251, 0.9874], ["O", 0.0206, 0.2483, 0.6669], ["Ti", 0.1741, 0.3557, 0.6404], ["O", 0.6609, 0.7738, 0.6865], ["O", 0.3472, 0.1277, 0.8839], ["Ti", 0.5247, 0.6627, 0.7006], ["O", 0.7501, 0.5197, 0.8445], ["O", 0.517, 0.4729, 0.8061], ["O", 0.2114, 0.984, 0.7142], ["O", 0.2918, 0.575, 0.8165], ["Ti", 0.1069, 0.3522, 0.7863], ["O", 0.956, 0.0432, 0.7066], ["Ti", 0.3793, 0.131, 0.5206], ["O", 0.8645, 0.1154, 0.7896], ["Ti", 0.4245, 0.7133, 0.8972], ["O", 0.4247, 0.283, 0.7418], ["O", 0.6258, 0.4008, 0.6092], ["O", 0.8685, 0.877, 0.9907], ["O", 0.4, 0.5698, 0.7341], ["O", 0.0558, 0.4785, 0.6675], ["O", 0.4501, 0.8047, 0.7228], ["Ga", 0.8057, 0.7028, 0.7507], ["O", 0.2693, 0.7902, 0.4864], ["Ga", 0.1302, 0.8306, 0.8266], ["O", 0.5494, 0.9332, 0.7844], ["O", 0.8802, 0.6631, 0.6991], ["Ga", 0.1151, 0.6551, 0.9157], ["O", 0.2867, 0.9747, 0.9578], ["O", 0.5963, 0.4643, 0.7026], ["O", 0.28, 0.3224, 0.8239], ["Ti", 0.9847, 0.8894, 0.5973], ["O", 0.717, 0.91, 0.8651], ["O", 0.1646, 0.6881, 0.7144], ["Ti", 0.6569, 0.3481, 0.6657], ["O", 0.4517, 0.0318, 0.4802], ["O", 0.8282, 0.9167, 0.6414], ["Ga", 0.3758, 0.5937, 0.604], ["Ti", 0.1207, 0.125, 0.7022], ["O", 0.8148, 0.3185, 0.8819], ["O", 0.1001, 0.8488, 0.5583], ["Ti", 0.9348, 0.5739, 0.8415], ["Ti", 0.6756, 0.3453, 0.8498], ["O", 0.3151, 0.0536, 0.791], ["O", 0.9826, 0.2953, 0.9562], ["O", 0.4535, 0.0276, 0.7152], ["O", 0.1209, 0.1161, 0.4459], ["O", 0.2864, 0.2351, 0.4865], ["Ti", 0.414, 0.1834, 0.6971], ["O", 0.0928, 0.1956, 0.8303], ["O", 0.6865, 0.034, 0.6985], ["O", 0.3085, 0.0071, 0.5506], ["O", 0.0163, 0.4412, 0.8251], ["O", 0.5138, 0.3521, 0.8732], ["Ti", 0.3308, 0.9315, 0.7502], ["Ti", 0.2592, 0.8441, 0.5437], ["O", 0.9446, 0.3636, 0.7496], ["O", 0.0658, 0.6983, 0.8573], ["O", 0.7193, 0.0312, 0.9536], ["O", 0.02, 0.0527, 0.6069], ["O", 0.1179, 0.2908, 0.592], ["O", 0.2559, 0.2152, 0.6708], ["Ti", 0.2969, 0.9468, 0.9007], ["Ga", 0.0454, 0.6475, 0.6782], ["O", 0.2617, 0.7694, 0.901], ["O", 0.9572, 0.4463, 0.4793], ["O", 0.478, 0.7529, 0.9505]]}, "structure_after_r2scan": {"lattice_angstrom": [[10.88, 0.0, 0.0], [0.0, 10.88, 0.0], [0.0, 0.0, 31.05]], "sites_fractional": [["Si", 0.0128, 0.0187, 0.433], ["Si", 0.229, 0.2127, 0.4405], ["Si", 0.0209, 0.5125, 0.4388], ["Si", 0.2208, 0.7249, 0.4431], ["Si", 0.5873, 0.0138, 0.4582], ["Si", 0.7462, 0.2501, 0.4416], ["Si", 0.5259, 0.5096, 0.4357], ["Si", 0.7314, 0.7128, 0.435], ["Si", 0.133, 0.3699, 0.3964], ["Si", 0.366, 0.1317, 0.3897], ["Si", 0.1233, 0.868, 0.3957], ["Si", 0.3716, 0.6232, 0.3995], ["Si", 0.6352, 0.3753, 0.3924], ["Si", 0.8725, 0.1332, 0.3937], ["Si", 0.6263, 0.8786, 0.3979], ["Si", 0.8796, 0.6159, 0.3924], ["Si", 0.0021, 0.2527, 0.3508], ["Si", 0.2485, 0.993, 0.3508], ["Si", 0.9993, 0.7493, 0.3502], ["Si", 0.2533, 0.4999, 0.3521], ["Si", 0.5039, 0.2515, 0.3508], ["Si", 0.7505, 0.0004, 0.3515], ["Si", 0.4958, 0.7517, 0.3538], ["Si", 0.7525, 0.499, 0.3482], ["Si", 0.125, 0.125, 0.3066], ["Si", 0.375, 0.375, 0.3066], ["Si", 0.125, 0.625, 0.3066], ["Si", 0.375, 0.875, 0.3066], ["Si", 0.625, 0.125, 0.3066], ["Si", 0.875, 0.375, 0.3066], ["Si", 0.625, 0.625, 0.3066], ["Si", 0.875, 0.875, 0.3066], ["Si", 0.0, 0.0, 0.2628], ["Si", 0.25, 0.25, 0.2628], ["Si", 0.0, 0.5, 0.2628], ["Si", 0.25, 0.75, 0.2628], ["Si", 0.5, 0.0, 0.2628], ["Si", 0.75, 0.25, 0.2628], ["Si", 0.5, 0.5, 0.2628], ["Si", 0.75, 0.75, 0.2628], ["Si", 0.125, 0.375, 0.219], ["Si", 0.375, 0.125, 0.219], ["Si", 0.125, 0.875, 0.219], ["Si", 0.375, 0.625, 0.219], ["Si", 0.625, 0.375, 0.219], ["Si", 0.875, 0.125, 0.219], ["Si", 0.625, 0.875, 0.219], ["Si", 0.875, 0.625, 0.219], ["Si", 0.0, 0.25, 0.1752], ["Si", 0.25, 0.0, 0.1752], ["Si", 0.0, 0.75, 0.1752], ["Si", 0.25, 0.5, 0.1752], ["Si", 0.5, 0.25, 0.1752], ["Si", 0.75, 0.0, 0.1752], ["Si", 0.5, 0.75, 0.1752], ["Si", 0.75, 0.5, 0.1752], ["Si", 0.125, 0.125, 0.1314], ["Si", 0.375, 0.375, 0.1314], ["Si", 0.125, 0.625, 0.1314], ["Si", 0.375, 0.875, 0.1314], ["Si", 0.625, 0.125, 0.1314], ["Si", 0.875, 0.375, 0.1314], ["Si", 0.625, 0.625, 0.1314], ["Si", 0.875, 0.875, 0.1314], ["Si", 0.997, 0.0034, 0.088], ["Si", 0.2478, 0.2532, 0.0888], ["Si", 0.0003, 0.5008, 0.087], ["Si", 0.2499, 0.7504, 0.0867], ["Si", 0.4983, 0.0015, 0.0867], ["Si", 0.7474, 0.2508, 0.0868], ["Si", 0.4955, 0.5023, 0.0879], ["Si", 0.7496, 0.7511, 0.0869], ["Si", 0.1282, 0.379, 0.0435], ["Si", 0.3714, 0.1305, 0.045], ["Si", 0.1229, 0.8777, 0.045], ["Si", 0.3703, 0.6235, 0.0416], ["Si", 0.6164, 0.3738, 0.0446], ["Si", 0.872, 0.1274, 0.0423], ["Si", 0.6213, 0.8763, 0.0422], ["Si", 0.8796, 0.6274, 0.0429], ["Si", 0.0258, 0.2307, 0.0027], ["Si", 0.2269, 0.0246, 0.0036], ["Si", 0.9816, 0.7786, 0.9999], ["Si", 0.262, 0.4852, 0.9955], ["Si", 0.4665, 0.2767, 0.0005], ["Si", 0.7678, 0.9796, 0.0001], ["Si", 0.5238, 0.7218, 0.001], ["Si", 0.7286, 0.5171, 0.0056], ["O", 0.4639, 0.5092, 0.5612], ["Ga", 0.5718, 0.8771, 0.8388], ["Ti", 0.26, 0.6175, 0.7606], ["O", 0.18, 0.9732, 0.8603], ["O", 0.6895, 0.3047, 0.7956], ["O", 0.9088, 0.6585, 0.7955], ["O", 0.8621, 0.8699, 0.5609], ["O", 0.0414, 0.7537, 0.9539], ["O", 0.1167, 0.6189, 0.4553], ["O", 0.6411, 0.1551, 0.8739], ["O", 0.7869, 0.2499, 0.7045], ["O", 0.5475, 0.7088, 0.8497], ["O", 0.776, 0.4523, 0.9611], ["O", 0.6787, 0.9663, 0.4963], ["O", 0.6526, 0.6427, 0.761], ["O", 0.2593, 0.7994, 0.7859], ["O", 0.3665, 0.3799, 0.9834], ["O", 0.803, 0.7466, 0.4796], ["Ga", 0.6314, 0.5981, 0.817], ["O", 0.4932, 0.4288, 0.4783], ["Ti", 0.862, 0.3484, 0.5152], ["O", 0.9017, 0.388, 0.5766], ["O", 0.8158, 0.4348, 0.6553], ["O", 0.912, 0.0629, 0.8866], ["Ti", 0.9591, 0.2072, 0.5902], ["O", 0.6233, 0.6182, 0.4497], ["Ga", 0.8144, 0.25, 0.7636], ["Ti", 0.8289, 0.0651, 0.6656], ["Ga", 0.4979, 0.2014, 0.9028], ["O", 0.4755, 0.6293, 0.6502], ["O", 0.9489, 0.964, 0.4763], ["O", 0.6279, 0.1538, 0.4479], ["Ti", 0.3823, 0.4574, 0.8461], ["Ti", 0.7658, 0.4743, 0.5952], ["Ga", 0.9865, 0.0708, 0.8359], ["O", 0.9937, 0.7452, 0.6363], ["O", 0.7763, 0.8669, 0.7545], ["Ti", 0.8256, 0.8926, 0.5055], ["O", 0.1992, 0.5407, 0.9528], ["O", 0.1802, 0.462, 0.7581], ["O", 0.9165, 0.1956, 0.5335], ["Ti", 0.6056, 0.9073, 0.7274], ["O", 0.133, 0.2041, 0.7495], ["O", 0.5369, 0.2246, 0.6654], ["O", 0.8101, 0.1814, 0.6234], ["Ti", 0.9345, 0.3699, 0.691], ["O", 0.7636, 0.6404, 0.6088], ["O", 0.7129, 0.4303, 0.534], ["Ti", 0.7523, 0.0393, 0.8954], ["O", 0.4477, 0.898, 0.8799], ["O", 0.3294, 0.7304, 0.5798], ["O", 0.0155, 0.9282, 0.8018], ["O", 0.9718, 0.538, 0.9052], ["Ti", 0.8068, 0.7413, 0.652], ["O", 0.2781, 0.4654, 0.6251], ["Ga", 0.4971, 0.4218, 0.7507], ["O", 0.5216, 0.206, 0.9594], ["O", 0.6319, 0.6225, 0.9905], ["Ti", 0.8941, 0.3995, 0.9258], ["O", 0.3993, 0.5498, 0.8954], ["Ti", 0.2623, 0.1506, 0.8352], ["Ti", 0.5394, 0.3942, 0.5337], ["Ga", 0.9051, 0.9706, 0.7589], ["O", 0.492, 0.2327, 0.5434], ["O", 0.1236, 0.1246, 0.9879], ["O", 0.0216, 0.2453, 0.6687], ["Ti", 0.1743, 0.3504, 0.6407], ["O", 0.6657, 0.7658, 0.6876], ["O", 0.3514, 0.1251, 0.8861], ["Ti", 0.5281, 0.6553, 0.7016], ["O", 0.7533, 0.5164, 0.8464], ["O", 0.519, 0.4696, 0.8074], ["O", 0.2272, 0.9895, 0.7169], ["O", 0.2947, 0.572, 0.8185], ["Ti", 0.1016, 0.3479, 0.787], ["O", 0.963, 0.0333, 0.7069], ["Ti", 0.3851, 0.1255, 0.5196], ["O", 0.8707, 0.1119, 0.7901], ["Ti", 0.428, 0.7112, 0.8989], ["O", 0.4224, 0.2774, 0.7426], ["O", 0.6299, 0.392, 0.6119], ["O", 0.8703, 0.8748, 0.9904], ["O", 0.4047, 0.5641, 0.7363], ["O", 0.0608, 0.4741, 0.6694], ["O", 0.4554, 0.7985, 0.7214], ["Ga", 0.8086, 0.6997, 0.752], ["O", 0.2666, 0.788, 0.4877], ["Ga", 0.1366, 0.8287, 0.8276], ["O", 0.5412, 0.9212, 0.7837], ["O", 0.8843, 0.6582, 0.7008], ["Ga", 0.119, 0.6528, 0.9174], ["O", 0.2875, 0.9711, 0.9591], ["O", 0.6008, 0.4544, 0.7047], ["O", 0.2906, 0.3182, 0.8274], ["Ti", 0.9865, 0.8865, 0.5986], ["O", 0.718, 0.9084, 0.8628], ["O", 0.1664, 0.6824, 0.7174], ["Ti", 0.6619, 0.3385, 0.6673], ["O", 0.4498, 0.0262, 0.4776], ["O", 0.8266, 0.9069, 0.6411], ["Ga", 0.3802, 0.5863, 0.6038], ["Ti", 0.1257, 0.1192, 0.7031], ["O", 0.8198, 0.3142, 0.8829], ["O", 0.1103, 0.8525, 0.5626], ["Ti", 0.9391, 0.5737, 0.8435], ["Ti", 0.6802, 0.3418, 0.8519], ["O", 0.3255, 0.0538, 0.7934], ["O", 0.9844, 0.2956, 0.9575], ["O", 0.4652, 0.0231, 0.7164], ["O", 0.1185, 0.1154, 0.4486], ["O", 0.2872, 0.231, 0.4881], ["Ti", 0.4139, 0.1762, 0.6981], ["O", 0.0971, 0.1956, 0.8312], ["O", 0.6971, 0.0248, 0.698], ["O", 0.3206, 0.0028, 0.5519], ["O", 0.0209, 0.4403, 0.8272], ["O", 0.52, 0.3513, 0.8756], ["Ti", 0.3458, 0.9305, 0.754], ["Ti", 0.267, 0.8414, 0.5447], ["O", 0.9451, 0.3612, 0.7522], ["O", 0.0699, 0.6972, 0.8583], ["O", 0.7196, 0.0243, 0.9531], ["O", 0.008, 0.0503, 0.6122], ["O", 0.115, 0.2836, 0.593], ["O", 0.2566, 0.2124, 0.6709], ["Ti", 0.2994, 0.9449, 0.9021], ["Ga", 0.0498, 0.6433, 0.6798], ["O", 0.265, 0.7671, 0.9016], ["O", 0.9571, 0.442, 0.48], ["O", 0.4775, 0.7543, 0.9521]]}, "definitions": "The barrier for holes is the channel's valence edge less the insulator's, and that for electrons is the insulator's conduction edge less the channel's. By our own rule, the glass's valence edge passes over one filled level for every 20 anions, which in oxides usually puts it 0.2 to 0.7 eV under the highest, and with nitrogen can put it further. Its conduction edge passes over up to as many empty levels that are spread over fewer than ten atoms.", "run_times": ["r²SCAN and HSE06 on the channel's crystal in our DFT code (8 atoms): 26 s on 16 vCPUs (Intel Xeon).", "melt, quench and vibrations of the glass with PET-MAD, 6 runs (114 atoms): 1,503 to 3,183 s each on 4 vCPUs (AMD EPYC, Intel Xeon).", "r²SCAN relaxation of the glass in our DFT code, 6 runs (114 atoms): 190 to 636 s each on 16 vCPUs (AMD EPYC).", "levels of the glass in our DFT code, once with HSE06 and twice with dielectric-dependent PBE0, 6 runs (114 atoms): 344 to 808 s each on 16 vCPUs (AMD EPYC).", "melt and quench of the insulator on the channel with PET-MAD, 10 runs (218 atoms): 1,131 to 3,279 s each on 16 vCPUs (AMD EPYC).", "r²SCAN relaxation of the stack in our DFT code, 10 runs (218 atoms): 140 to 341 s each on 16 vCPUs (AMD EPYC, Intel Xeon)."]}